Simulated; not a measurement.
{"formula": "CrAsS3", "space_group": "Pnma", "property": "electric field gradients and quadrupole couplings", "method": {"name": "r²SCAN+rVV10", "program": "dft", "known_error": "In our tests on 74 crystals, none a known magnet or with a U, 83 quadrupole couplings lay typically 10% from the measured ones, but small ones can be far off, and in four salts with nearly degenerate d orbitals Fe's Mössbauer splittings were mostly 1.6 to 3 times too large."}, "notes": ["The gradients are for atoms at rest. Vzz is the tensor's principal value of largest size. A coupling is the size of eQVzz/h, for the isotope's tabulated quadrupole moment Q (Stone, IAEA, INDC(NDS)-0833, 2021). A site's number counts its element's sites in the structure's order.", "The gradients are those of the magnetic state, whose order, uneven filling of the orbitals or slight distortion can give a site a gradient or an asymmetry that the structure's symmetry forbids. Where it makes a site's atoms differ, the largest is given. An NQR line leaves out the hyperfine field of that order, which would split it.", "The remaining notes are on the crystal's structure and ground state.", "Without a U, the gap in r²SCAN+rVV10 of a compound with moments on an open d shell can be several times too narrow.", "r²SCAN+rVV10 can choose the wrong magnetic order, or give one to a crystal that really has none."], "caution": "Some of these results are doubtful; see the notes after them.", "values": {"sites": {"Cr": {"Vzz_1e21_V_per_m2": -0.61, "asymmetry": 0.95, "isotope": "53Cr", "quadrupole_coupling_size_MHz": 2.21, "highest_NQR_line_MHz": 1.26}, "As": {"Vzz_1e21_V_per_m2": -17.1, "asymmetry": 0.04, "Vzz_axis": "at 41° to its shortest bond (to S)", "isotope": "75As", "quadrupole_coupling_size_MHz": 129, "highest_NQR_line_MHz": 64.3}, "S1": {"Vzz_1e21_V_per_m2": -1.01, "asymmetry": 0.9, "isotope": "33S", "quadrupole_coupling_size_MHz": 1.69, "highest_NQR_line_MHz": 0.953}, "S2": {"Vzz_1e21_V_per_m2": 12.3, "asymmetry": 0.19, "isotope": "33S", "quadrupole_coupling_size_MHz": 20.7, "highest_NQR_line_MHz": 10.4}, "S3": {"Vzz_1e21_V_per_m2": -14.6, "asymmetry": 0.48, "isotope": "33S", "quadrupole_coupling_size_MHz": 24.5, "highest_NQR_line_MHz": 12.7}}}, "structure": {"cell": {"a": 8.727, "b": 3.484, "c": 12.791}, "sites": [["Cr", "4c", 0.1461, 0.25, 0.0436], ["As", "4c", 0.05, 0.25, 0.6484], ["S", "4c", 0.006, 0.25, 0.887], ["S", "4c", 0.1729, 0.25, 0.4882], ["S", "4c", 0.2898, 0.25, 0.2061]], "relaxed_in": "r²SCAN+rVV10", "starting_structure": "a calculated one from the Alexandria database"}, "ground_state": {"method": "r²SCAN+rVV10", "program": "dft", "energy_above_hull_meV_per_atom": 2, "magnetic_order": "antiferromagnetic", "kind_of_order_is_decided_in_this_method": false}, "notes_on_the_results": {"notes": ["Among the atoms of As, Vzz lies along 2 different directions.", "By Löwdin's projections, As's p orbital along the axis of Vzz holds 1.04 electrons, and the two across it 0.80 each on average. These counts move charge from anions to cations, so they compare only between sites with like neighbours, and to about 0.03 electron. In our tests such counts followed large changes of a gradient, but not always those of about 10%.", "Where the asymmetry is near 1, Vzz's sign and axis say little.", "The remaining notes are on the crystal's structure and ground state.", "Against the structure on which the magnetic orders were first compared, the lowest one's relaxation strains the crystal by up to 2.1% and shifts atoms by up to 0.07 Å."]}, "run_times": {"this_property": ["r²SCAN+rVV10 single point with electric field gradients (20 atoms, 128 k-points, spin-polarised): 56 s on 16 vCPUs (AMD EPYC).", "r²SCAN+rVV10 single point (20 atoms, 128 k-points, spin-polarised): 81 s on 16 vCPUs (AMD EPYC).", "Together these used 37 vCPU-minutes."]}}